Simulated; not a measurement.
{"formula": "CdAl4P4Se", "space_group": "R3m", "property": "Seebeck coefficient against doping and temperature", "of": {"carriers": "electrons"}, "method": {"name": "Boltzmann equation at a constant relaxation time, on r²SCAN's bands with spin–orbit coupling", "program": "The DFT code and BoltzTraP2 26.3.1", "known_error": "In our only tests with gaps over 1 eV in r²SCAN, on three oxides and TiCoSb, whose gaps reach 2.2 eV, it fell short of all 14 measured coefficients, typically by a third. Our checks add no k-points between the lines that a note describes, so a value can occasionally be off by several times what they show, above all where many bands cross near an edge, as in a supercell."}, "notes": ["Each mass is that of one parabolic band with as many electrons and the same conductivity or Seebeck coefficient.", "The values without an axis are for grains of all orientations side by side.", "While one sign of carrier conducts, the coefficient depends on how the relaxation time changes with energy, and not on its length. The second set of values has scattering in proportion to the density of states, which in doped crystals missed measurements by more, nearly always falling short, and sometimes had the wrong sign.", "The highest power factor is sought among the dopings of 10¹⁷ to 10²¹ per cm³ that give the coefficient the carriers' own sign, and leave the Fermi level within 0.5 eV of the gap.", "Doping only moves the Fermi level in the static crystal's bands, which is crude at 10²¹ per cm³. Phonon drag and polarons are left out, and whether the crystal can be so doped or so heated isn't calculated.", "The remaining notes are on the crystal's structure and ground state.", "The gap in r²SCAN is typically 20 to 30% too narrow, by our tests."], "values": {"net_doping_per_cm3": [1e+18, 1e+19, 1e+20, 1e+21], "seebeck_coefficient_microvolt_per_K": {"300 K": [-475, -280, -113, -21], "600 K": [-567, -370, -182, -45], "900 K": [-617, -419, -227, -72]}, "seebeck_coefficient_with_scattering_by_density_of_states_microvolt_per_K": {"300 K": [-424, -230, -71, -14], "600 K": [-515, -319, -140, -28], "900 K": [-571, -374, -187, -42]}, "seebeck_coefficient_by_axis_microvolt_per_K": {"a": {"300 K": [-479, -285, -119, -21], "600 K": [-574, -377, -190, -44], "900 K": [-624, -426, -232, -70]}, "c": {"300 K": [-461, -266, -90, -26], "600 K": [-536, -338, -148, -54], "900 K": [-584, -387, -195, -85]}}, "conductivity_over_relaxation_time_1e18_per_ohm_m_s": {"300 K": [0.074, 0.74, 6.9, 50], "600 K": [0.068, 0.67, 6.4, 49], "900 K": [0.062, 0.62, 6.0, 49]}, "conductivity_over_relaxation_time_by_axis_1e18_per_ohm_m_s": {"a": {"300 K": [0.085, 0.84, 8.2, 67], "600 K": [0.081, 0.81, 7.9, 66], "900 K": [0.077, 0.77, 7.6, 64]}, "c": {"300 K": [0.054, 0.53, 4.4, 16], "600 K": [0.041, 0.4, 3.5, 17], "900 K": [0.032, 0.32, 2.9, 18]}}, "undoped_seebeck_coefficient_microvolt_per_K": {"900 K": -611}, "undoped_seebeck_coefficient_with_scattering_by_density_of_states_microvolt_per_K": {"900 K": -663}, "undoped_seebeck_coefficient_by_axis_microvolt_per_K": {"a": {"900 K": -546}, "c": {"900 K": -1009}}, "undoped_conductivity_over_relaxation_time_1e18_per_ohm_m_s": {"900 K": 0.00013}, "undoped_conductivity_over_relaxation_time_by_axis_1e18_per_ohm_m_s": {"a": {"900 K": 0.00016}, "c": {"900 K": 5.2e-05}}, "undoped_carriers_of_each_sign_per_cm3": {"900 K": 1500000000000000.0}, "fermi_level_above_the_conduction_band_bottom_eV": {"300 K": [-0.08, -0.01, 0.08, 0.37], "600 K": [-0.21, -0.09, 0.05, 0.37], "900 K": [-0.37, -0.19, 0.01, 0.36]}, "conductivity_mass_in_electron_masses": {"300 K": [0.38, 0.38, 0.41, 0.56], "600 K": [0.42, 0.42, 0.44, 0.57], "900 K": [0.45, 0.45, 0.47, 0.58]}, "seebeck_mass_in_electron_masses": {"300 K": [0.87, 0.87, 0.9, 0.71], "600 K": [0.88, 0.88, 0.89, 0.76], "900 K": [0.87, 0.87, 0.86, 0.82]}, "highest_power_factor_over_relaxation_time_1e10_W_per_m_K2_s": {"300 K": 8.9, "600 K": 22, "900 K": 35}, "doping_at_that_power_factor_per_cm3": {"300 K": 7e+19, "600 K": 2e+20, "900 K": 2e+20}, "seebeck_coefficient_at_that_power_factor_microvolt_per_K": {"300 K": -134, "600 K": -152, "900 K": -158}, "gap_of_these_bands_eV": 1.77}, "structure": {"cell": {"a": 3.923, "c": 49.153}, "sites": [["Cd", "3a", 0, 0, 0], ["Al", "3a", 0, 0, 0.1938], ["Al", "3a", 0, 0, 0.3992], ["Al", "3a", 0, 0, 0.5909], ["Al", "3a", 0, 0, 0.7965], ["P", "3a", 0, 0, 0.0507], ["P", "3a", 0, 0, 0.2423], ["P", "3a", 0, 0, 0.4477], ["P", "3a", 0, 0, 0.845], ["Se", "3a", 0, 0, 0.6396]], "relaxed_in": "r²SCAN", "starting_structure": "a calculated one, made by putting other elements into a structure from the Materials Project or the Crystallography Open Database and relaxing it with the learned potential PET-OMat"}, "ground_state": {"method": "r²SCAN", "program": "dft", "energy_above_hull_meV_per_atom": 32, "magnetic_order": "none"}, "notes_on_the_results": {"notes": ["The bands have a gap of 1.77 eV, against a gap of 1.87 eV without spin–orbit coupling.", "The sums count the calculated bands' states within 1.2 eV of the band edges, with BoltzTraP2's limit on the Fermi function's argument (fd._FD_XMAX) set to 60. For the second set, our script finds the mean squared velocity at each energy in bins of 0.005 meV, on up to eight randomly shifted k-meshes.", "BoltzTraP2 interpolated the bands from 574 k-points that symmetry leaves distinct, and misses further points near the edges by about 1 meV. The crystal's lattice planes lie up to 16.4 Å apart, so each k-point near a band edge was put on a line of 16 across the zone, at right angles to those planes. As a check, the sums were repeated with lines of half as many, and with a Fourier series that is smoother from one line to the next, each time with other random shifts. That changes the given tables of Seebeck coefficients and conductivities by 2% or less, with a coefficient's size taken as at least 86 μV/K and at most 500.", "The undoped values hang on the gap, and the coefficient above all on the assumption that electrons and holes have the same relaxation time. At 900 K they hold only for a perfect crystal, since a real one's defects can outnumber so few carriers. At 300 and 600 K so few carriers cross the gap that they aren't given."]}, "run_times": {"this_property": ["r²SCAN+SOC single point with band energies, 3 runs (10 atoms, 49 k-points): from 11 s (bands at 28 k-points) to 23 s (bands at 97 k-points) on 16 vCPUs (AMD EPYC), summing to 53 s.", "r²SCAN+SOC single point with band energies, 2 runs (10 atoms, 49 k-points, bands at 203 k-points): 69 s to 1.9 min each on 16 vCPUs (Intel Xeon).", "BoltzTraP2, band interpolation and Boltzmann transport, 3 runs (10 atoms, 28 bands): from 19 s (294 irreducible k-points) to 51 s (574 irreducible k-points) on 4 vCPUs (AMD EPYC), summing to 2.0 min.", "Together these used 71 vCPU-minutes."]}}